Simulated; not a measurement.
{"compound": "La(C5HMe4)3", "formula": "C27H39La", "g_per_mol": 502.5, "ligands_with_charges_guessed_from_their_bond_lengths": {"C5HMe4": "Cc1c(C)c(C)[cH-]c1C, bound by 5 C in the start"}, "crystal": "This packing is hypothetical. The start is the measured structure of Ce(C5HMe4)3 (at 163 K, Evans et al., 2006, doi:10.1021/ic061485g; COD 4333136), with its Ce replaced by La. A real crystal of the compound, if there is one, may pack or join in another way, which would probably make it less volatile. As it's used here, it's in R-3 and is made of molecules, with 2 C27H39La in a primitive cell.", "method": "Plane-wave PAW DFT in VASP 6.6.1, at 520 eV, without spin–orbit coupling. rev-vdW-DF2 relaxed the crystal, with its cell and in its starting symmetry unless a mode at Γ proved clearly unstable, and the free molecule. r²SCAN-D4, r²SCAN+rVV10 and, in all but the dearest crystals, PBE0-D4 are single points on those structures. The compound is taken to stay this crystal and to evaporate whole: melting, other crystal forms, the loss of a ligand and decomposition weren't calculated, so a value doesn't show that it can be sublimed. Each molecule is in a cube that keeps it over 9 Å from its images, with a dipole correction. The crystal's k-mesh is 2×2×2 for its energies, in a primitive cell of 10.6×10.6×10.6 Å, and repeats over at least 10.5 Å for its relaxation. PBE0's exact exchange is cut off at 7 Å in both phases. No larger or smaller molecule was tried in the vapour. Every method shares rev-vdW-DF2's harmonic vibrations. The crystal has no thermal expansion or disorder, which overstates the entropy of sublimation and the pressure. The gas is ideal, with one conformer and any mirror image. Above its melting point the real pressure is the liquid's, which is lower. The vibrations come from finite differences, of 0.007 Å in the gas and 0.007 Å in the crystal, in a cell of 134 atoms at one k-point, with Phonopy and no dipole–dipole correction. Imaginary modes count as real, and none as under 8 cm⁻¹. By our own approximation, each group that can turn has a weak further spring, so that its entropy tends to a free rotor's and doesn't grow without limit.", "known_errors": ["In a check against measurements, rev-vdW-DF2 met our marks for enthalpies and temperatures, but missed our mark for changes between like compounds. They're mostly halides, carbonyls, cyclopentadienyls and β-diketonates, with no amide or alkoxide. Some vibrations, single points and gases' shapes were redone after its first scores.", "On 69 measured crystals the enthalpy's mean error was 13% in rev-vdW-DF2, 13% in r²SCAN-D4, 19% in r²SCAN+rVV10 and 11% in PBE0-D4, with biases of +8%, +3%, +17% and +3%. Part of that is the measurements', as two of one compound differ by 13% on average, in the 39 that have several. In rev-vdW-DF2 the change between 92 like pairs was off by 14 kJ/mol (81% of its mean size), with the right sign in 40 of the 53 changes of 10 kJ/mol or more.", "On 29, the kelvins at which a measured pressure is reached were off by 8%, 12%, 8% and 12%, in that order of methods, and the pressures by a mean 1.0, 1.6, 1.0 and 1.7 powers of ten. For the 16 metal-organics, hypothetical packings included, log10 of the calculated pressure over the measured one averaged +1.2, +1.9, +0.1 and +2.4, and 9 M(acac)3's entropies of sublimation were 12 to 20% too high, which r²SCAN+rVV10's high enthalpies offset.", "Hypothetical packings were off by 24% in 25 enthalpies and 15% in 6 temperatures, in rev-vdW-DF2. The worst temperature, ZrBr4's, was off by -44%.", "A second DFT program, our DFT code, repeated 44 early crystals' static energies on the same structures. It differed by a mean 1.5% in r²SCAN+rVV10, but was always lower in rev-vdW-DF2: by 4 to 7% for compounds with carbon, and by up to 18% for halides.", "In small crystals, 680 eV (six tested) or finer grids (five) moved the static energies by 0.6% at most. Another 3 Å on the least vacuum and the mesh's least repeat (eleven) moved them by up to 0.3%, or 2% in SbI3. A larger cell for the vibrations moved six crystals' entropies by up to 1.6%, and their lowest optical modes by up to 7%, but in 39 whose first cell had forces of over 0.04 eV/Å it moved the entropy by up to 6%, and in 17 of those a low mode by 10 to 58%. ", "For a random 30 early molecules of over 35 atoms, a longer search of the gas's shapes, from another seed, gained at most 0.6 kJ/mol (0.3% of the static energy). "], "spin": {"net_unpaired_electrons": "0", "about": "No other spin of the crystal's own molecule was calculated."}, "sublimation": [{"change": "La(C5HMe4)3, crystal → La(C5HMe4)3, gas", "static_energy_kJ_per_mol": {"rev-vdW-DF2": 154.0, "r²SCAN-D4": 135.1, "r²SCAN+rVV10": 160.1, "PBE0-D4": 126.2, "range": "33.9 kJ/mol, 24% of their mean size"}, "enthalpy_at_298_K_kJ_per_mol": {"rev-vdW-DF2": 150.0, "r²SCAN-D4": 131.2, "r²SCAN+rVV10": 156.1, "PBE0-D4": 122.3, "range": "33.8 kJ/mol, 24% of their mean size"}, "entropy_at_298_K_and_1_bar_J_per_mol_K": 238, "zero_point_change_kJ_per_mol": -3.3}], "vapour_pressure_over_the_crystal": {"°C": [25, 200, 250, 300], "log10_Pa": {"r²SCAN-D4": [-5.5, 2.9, 4.2, 5.3], "r²SCAN+rVV10": [-9.9, 0.1, 1.7, 3.1], "PBE0-D4": [-4.0, 3.9, 5.1, 6.1]}, "K_at_which_it_is_133_Pa_(1_Torr)": {"rev-vdW-DF2": 516, "r²SCAN-D4": 449, "r²SCAN+rVV10": 537, "PBE0-D4": 418, "range": "119 K, 25% of their mean size"}}, "parts_of_the_first_static_energy_kJ_per_mol": {"parting_the_rigid_molecules_in_rev-vdW-DF2": 157.9, "their_relaxing_in_the_gas_in_rev-vdW-DF2": -4.0, "the_D4_term_of_r²SCAN-D4": 91.5, "the_D4_term_of_PBE0-D4": 145.1}, "in_rev-vdW-DF2": {"mean_bonds_Å": {"relaxed_crystal": {"La–C": 2.844}, "gas": {"La–C": 2.843}}, "crystal": {"density_g_per_cm3": 1.442, "short_contacts_between_molecules_Å": {"C···H": 2.66, "H···H": 2.27, "C···C": 3.58}, "lowest_optical_modes_at_Γ_cm-1": "30 41 42 42 43 46 46 55 55 58 65 65", "space_group": "R-3", "hall_symbol": "-R 3", "cell_Å_and_degrees": [15.625, 15.625, 16.417, 90.0, 90.0, 120.0], "fractional_sites": "La 0.0000 0.0000 0.7522; C 0.1603 0.9744 0.5933; C 0.4907 0.6404 0.5757; C 0.9926 0.7641 0.6544; C 0.3258 0.4321 0.5155; C 0.1788 0.0024 0.7512; C 0.1309 0.9458 0.6806; C 0.1301 0.9456 0.8214; C 0.0530 0.8520 0.7076; C 0.0525 0.8521 0.7943; H 0.2153 0.0533 0.5875; H 0.1932 0.9325 0.5663; H 0.0967 0.9595 0.5540; H 0.5628 0.7086 0.5812; H 0.4362 0.6530 0.6093; H 0.8285 0.2478 0.2753; H 0.9930 0.7851 0.5903; H 0.0213 0.7123 0.6554; H 0.9150 0.7212 0.6743; H 0.3688 0.3961 0.5326; H 0.2573 0.3754 0.4861; H 0.3049 0.4537 0.5728; H 0.2425 0.0767 0.7519"}, "gas": {"La(C5HMe4)3": {"search": "The learned potential OrbMol-v2 relaxed 32 shaken starts, with any groups turned, and no other isomer tried. DFT relaxed the shape that it has in the crystal's start, and the potential's lowest. They ended within 0.3 kJ/mol.", "ligand_atoms_at_bonding_distance": "La has 15 C", "dipole_D": 0.03, "symmetry_within_0.3_Å": {"symmetry_number": 3}, "lowest_modes_cm-1": "37 37 44 59 63 63 65 80 80 80 92 92", "structure_Å": "La 0.000 0.000 0.000; C 2.420 -2.185 -1.827; C -2.728 -1.672 -1.932; C 2.456 -0.909 2.667; C -2.692 -0.396 2.562; C 2.847 2.324 -0.683; C -2.302 2.838 -0.787; C 1.719 0.353 -3.562; C -1.471 0.671 -3.626; C 1.233 -3.514 1.378; C -1.957 -3.196 1.313; C 1.833 2.684 2.281; C -1.357 3.002 2.216; C -0.189 -2.228 -1.647; C -0.086 -0.302 2.759; C 0.275 2.529 -1.112; C 1.039 -1.634 -2.043; C -1.258 -1.405 -2.090; C 0.999 -1.133 2.376; C -1.298 -0.904 2.329; C 1.407 2.424 -0.262; C -0.889 2.653 -0.309; C 0.727 -0.450 -2.775; C -0.689 -0.309 -2.804; C 0.452 -2.285 1.735; C -0.964 -2.143 1.706; C 0.945 2.523 1.084; C -0.471 2.664 1.055; H 2.382 -3.158 -1.318; H 2.948 -2.332 -2.786; H 3.067 -1.520 -1.221; H -2.904 -2.630 -1.425; H -3.255 -0.890 -1.350; H -3.236 -1.715 -2.911; H 2.605 0.006 3.255; H 2.884 -1.748 3.243; H 3.077 -0.819 1.753; H -2.681 0.534 3.148; H -3.246 -0.188 1.625; H -3.300 -1.131 3.117; H 2.942 2.360 -1.776; H 3.444 3.155 -0.269; H 3.340 1.393 -0.339; H -2.344 2.888 -1.884; H -2.983 2.024 -0.468; H -2.740 3.772 -0.394; H 1.393 1.392 -3.719; H 2.706 0.382 -3.075; H 1.871 -0.087 -4.565; H -2.452 0.897 -3.180; H -1.667 0.265 -4.637; H -0.940 1.625 -3.766; H 1.324 -4.187 2.251; H 0.758 -4.099 0.576; H 2.258 -3.274 1.054; H -2.900 -2.760 0.950; H -2.214 -3.834 2.179; H -1.575 -3.866 0.528; H 2.773 2.120 2.178; H 2.111 3.745 2.422; H 1.349 2.358 3.214; H -1.426 4.098 2.350; H -0.985 2.591 3.167; H -2.385 2.635 2.074; H -0.293 -3.160 -1.095; H -0.003 0.642 3.295; H 0.296 2.518 -2.200"}}}, "run_times": ["r²SCAN single point on a molecule, to choose its spin, in VASP (67 atoms): 78 s on 32 vCPUs (Intel Xeon).", "rev-vdW-DF2 relaxation of a crystal and its cell in VASP (134 atoms): 656 s on 16 vCPUs (AMD EPYC).", "rev-vdW-DF2 force constants of a crystal by finite differences in VASP (134 atoms): 5,212 s on 16 vCPUs (AMD EPYC).", "phonons and free energies from the force constants, in Phonopy (134 atoms): 3 s on 4 vCPUs (AMD EPYC).", "single points on a crystal, up to r²SCAN+rVV10, in VASP (134 atoms): 695 s on 16 vCPUs (AMD EPYC).", "single points on a crystal, up to PBE0, in VASP (134 atoms): 3,579 s on 16 vCPUs (AMD EPYC).", "rev-vdW-DF2 single point on a molecule in its crystal's shape, in VASP (67 atoms): 97 s on 32 vCPUs (AMD EPYC).", "a search of a molecule's shapes, with the learned potential OrbMol-v2 (67 atoms): 281 s on 8 vCPUs (Intel Xeon).", "rev-vdW-DF2 relaxation of a molecule in VASP, 2 runs (67 atoms): 669 to 1,244 s each on 32 vCPUs (AMD EPYC).", "rev-vdW-DF2 force constants of a molecule by finite differences in VASP, 3 runs (67 atoms): 1,189 to 1,646 s each on 32 vCPUs (AMD EPYC, Intel Xeon).", "single points on a molecule, up to r²SCAN+rVV10, in VASP (67 atoms): 484 s on 32 vCPUs (AMD EPYC).", "single points on a molecule, up to PBE0, in VASP (67 atoms): 187 s on 32 vCPUs (AMD EPYC)."]}